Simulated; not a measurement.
{"formula": "Y2W2O7", "space_group": "C2/m", "property": "electric field gradients and quadrupole couplings", "method": {"name": "r²SCAN+U (U = 3 eV on W)", "program": "dft", "known_error": "In our tests on 74 crystals, none a known magnet or with a U, 83 quadrupole couplings lay typically 10% from the measured ones, but small ones can be far off, and in four salts with nearly degenerate d orbitals Fe's Mössbauer splittings were mostly 1.6 to 3 times too large."}, "notes": ["The gradients are for atoms at rest. Vzz is the tensor's principal value of largest size. A coupling is the size of eQVzz/h, for the isotope's tabulated quadrupole moment Q (Stone, IAEA, INDC(NDS)-0833, 2021). A site's number counts its element's sites in the structure's order.", "Spin–orbit coupling is left out, which can move the gradients at and beside W. In our tests it moved some heavy elements' by next to nothing, and Bi's in Bi₂Se₃ by over half.", "We haven't compared a gradient at W1, W2 and W3 with measurement, so the known error doesn't cover it.", "The remaining notes are on the crystal's structure and ground state.", "The gap in r²SCAN+U may be too narrow, but a U on Mo or W can also open a gap in a crystal that is really a metal.", "The magnetic orders were compared without spin–orbit coupling, which is strong on W, and can change which is lowest.", "r²SCAN+U can choose the wrong magnetic order, or give one to a crystal that really has none."], "caution": "Some of these results are doubtful; see the notes after them.", "values": {"sites": {"Y1": {"Vzz_1e21_V_per_m2": -13.9, "asymmetry": 0.43}, "Y2": {"Vzz_1e21_V_per_m2": -8.76, "asymmetry": 0.89}, "Y3": {"Vzz_1e21_V_per_m2": -10.6, "asymmetry": 0.58}, "W1": {"Vzz_1e21_V_per_m2": 4.19, "asymmetry": 0.42}, "W2": {"Vzz_1e21_V_per_m2": 20.7, "asymmetry": 0.1}, "W3": {"Vzz_1e21_V_per_m2": 23.7, "asymmetry": 0.56}, "O1": {"Vzz_1e21_V_per_m2": -0.76, "asymmetry": 0.83, "Vzz_axis": "towards a neighbouring Y", "isotope": "17O", "quadrupole_coupling_size_MHz": 0.472, "highest_NQR_line_MHz": 0.128}, "O2": {"Vzz_1e21_V_per_m2": -2.81, "asymmetry": 0.36, "isotope": "17O", "quadrupole_coupling_size_MHz": 1.74, "highest_NQR_line_MHz": 0.509}, "O3": {"Vzz_1e21_V_per_m2": 1.89, "asymmetry": 0.61, "isotope": "17O", "quadrupole_coupling_size_MHz": 1.17, "highest_NQR_line_MHz": 0.33}, "O4": {"Vzz_1e21_V_per_m2": 2.35, "asymmetry": 0.85, "Vzz_axis": "at 29° to its shortest bond (to W)", "isotope": "17O", "quadrupole_coupling_size_MHz": 1.46, "highest_NQR_line_MHz": 0.395}, "O5": {"Vzz_1e21_V_per_m2": -2.16, "asymmetry": 0.76, "isotope": "17O", "quadrupole_coupling_size_MHz": 1.34, "highest_NQR_line_MHz": 0.368}}}, "structure": {"cell": {"a": 12.416, "b": 7.274, "c": 7.307, "beta": 123.97}, "sites": [["Y", "2a", 0, 0, 0], ["Y", "2c", 0, 0, 0.5], ["Y", "4e", 0.25, 0.25, 0], ["W", "2b", 0, 0.5, 0], ["W", "2d", 0, 0.5, 0.5], ["W", "4f", 0.25, 0.25, 0.5], ["O", "4i", 0.1243, 0, 0.8749], ["O", "4i", 0.1628, 0, 0.3929], ["O", "4i", 0.4094, 0, 0.1522], ["O", "8j", 0.1199, 0.2929, 0.1621], ["O", "8j", 0.1309, 0.2753, 0.6039]], "relaxed_in": "r²SCAN+U (U = 3 eV on W)", "starting_structure": "a calculated one from the Alexandria database"}, "ground_state": {"method": "r²SCAN+U", "program": "dft", "energy_above_hull_meV_per_atom": 52, "magnetic_order": "antiferromagnetic", "kind_of_order_is_decided_in_this_method": false}, "notes_on_the_results": {"notes": ["By Löwdin's projections, O2's p orbital along the axis of Vzz holds 1.73 electrons, and the two across it 1.66 each on average; O4's p orbital along the axis of Vzz holds 1.62 electrons, and the two across it 1.70 each on average; O5's p orbital along the axis of Vzz holds 1.72 electrons, and the two across it 1.66 each on average. These counts move charge from anions to cations, so they compare only between sites with like neighbours, and to about 0.03 electron. In our tests an imbalance of under 0.2 electron followed the gradient poorly.", "The gradients are those of the magnetic state, whose order, uneven filling of the orbitals or slight distortion can give a site a gradient or an asymmetry that the structure's symmetry forbids. Where it makes a site's atoms differ, the largest is given. Vzz runs from −0.76 to −0.62 at O1, from +1.66 to +1.89 at O3 and from −2.16 to −1.96 at O5. An NQR line leaves out the hyperfine field of that order, which would split it.", "Where the asymmetry is near 1, Vzz's sign and axis say little.", "The remaining notes are on the crystal's structure and ground state.", "One compound that might be among its lowest competing phases, W₈O₂₁ (from the Materials Project, space group Pbam, with 116 atoms in its primitive cell), went uncalculated, so the energy above the hull may be too low.", "Another structure of this formula, one from the Materials Project in space group I4_1/a, lies 5 meV per atom below the crystal.", "The lowest calculated mixture of competing phases rests on the fitted energy of W, with which that metal's compounds are usually off by 0.1 eV for each of its atoms, and seldom by over 0.3. Alloys and other metal-rich compounds of W are left out in r²SCAN+U, and one of them might lower the mixture.", "The magnetic order is undecided, since the lowest states are too close to rank with confidence.", "In its magnetic order, a distortion shifts atoms by up to 0.05 Å, which is averaged out in the structure that is given.", "The electrons with a U may settle in several states, and this is the lowest that a search found in this cell.", "The ground state's band edges weren't searched for again with spin–orbit coupling, so its gap with that may be too wide."]}, "run_times": {"this_property": ["r²SCAN+U single point with electric field gradients (44 atoms, 72 k-points, spin-polarised): 1.9 min on 16 vCPUs (AMD EPYC).", "r²SCAN+U single point (44 atoms, 72 k-points, spin-polarised): 2.6 min on 16 vCPUs (AMD EPYC).", "Together these used 72 vCPU-minutes."]}}